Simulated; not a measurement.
{"formula": "SnVO4", "space_group": "Cmmm", "property": "infrared spectrum", "method": {"name": "r²SCAN+U (U = 1 eV on V), from the harmonic vibrations at Γ and the Born charges, with those charges from Berry phases, and with the electronic permittivity in HSE06", "program": "dft", "known_error": "In our tests of r²SCAN on 200 measured infrared and Raman lines of 41 crystals, half of the frequencies were within 1.6% and nine in ten within 7%, soft ones worst, but no intensity was compared with a measurement; none of those tests was on a magnet."}, "notes": ["In our tests HSE06's electronic permittivity was 5% below the measured one in MnO, and 7 to 25% below PBEsol+U's in four oxides.", "By symmetry, the optical modes are 2Ag + 2B1g + B2g + B3g, seen in Raman spectra alone; and 3B1u + 3B2u + 3B3u, seen in infrared spectra alone.", "Only a few kinds of bond are examined in naming a mode's motion, so it may also stretch others.", "The lines are at their harmonic, transverse frequencies. Stability away from Γ wasn't calculated. Intensities are areas, averaged over directions and for a mole of the formula as it's written. A relative one has the largest as 100, and is null where symmetry forbids the line. Brackets give the direction of the field that is absorbed. Only the main shares of the kinetic energy are given.", "The values leave out spin–orbit coupling.", "The remaining notes are on the crystal's structure and ground state.", "r²SCAN+U can choose the wrong magnetic order, or give one to a crystal that really has none.", "A U can give moments to a compound with one d electron that really has none, as it does the metal SrVO₃, and VO₂, whose ions really pair."], "structure": {"cell": {"a": 6.476, "b": 6.521, "c": 3.107}, "sites": [["Sn", "2a", 0, 0, 0], ["V", "2c", 0.5, 0, 0.5], ["O", "4h", 0.208, 0, 0.5], ["O", "4i", 0, 0.3138, 0]], "relaxed_in": "r²SCAN+U (U = 1 eV on V)", "starting_structure": "a calculated one from the Materials Project"}, "values": {"infrared_active_lines": 9, "strongest_line_cm-1": 342, "its_intensity_km_per_mol": 2677, "total_intensity_km_per_mol": 8829, "highest_polar_longitudinal_frequency_cm-1": 854, "lines": [{"frequency_cm-1": 108, "symmetry": "B1u (∥ c)", "relative_intensity": 22, "raman_active": false, "kinetic_energy": "V 72%, Sn 23%"}, {"frequency_cm-1": 141, "symmetry": "B1g", "relative_intensity": null, "raman_active": true, "kinetic_energy": "O 100%"}, {"frequency_cm-1": 208, "symmetry": "B3u (∥ a)", "relative_intensity": 72, "raman_active": false, "kinetic_energy": "O 75%, Sn 20%"}, {"frequency_cm-1": 270, "symmetry": "B2u (∥ b)", "relative_intensity": 22, "raman_active": false, "kinetic_energy": "O 77%, Sn 23%"}, {"frequency_cm-1": 342, "symmetry": "B1u (∥ c)", "relative_intensity": 100, "raman_active": false, "kinetic_energy": "O 76%, Sn 19%", "motion": "stretches V–O"}, {"frequency_cm-1": 356, "symmetry": "B2u (∥ b)", "relative_intensity": 0, "raman_active": false, "kinetic_energy": "V 64%, Sn 25%"}, {"frequency_cm-1": 366, "symmetry": "B3u (∥ a)", "relative_intensity": 18, "raman_active": false, "kinetic_energy": "V 73%, Sn 26%"}, {"frequency_cm-1": 417, "symmetry": "B1g", "relative_intensity": null, "raman_active": true, "kinetic_energy": "O 100%"}, {"frequency_cm-1": 451, "symmetry": "B3g", "relative_intensity": null, "raman_active": true, "kinetic_energy": "O 100%", "motion": "stretches V–O"}, {"frequency_cm-1": 499, "symmetry": "B2g", "relative_intensity": null, "raman_active": true, "kinetic_energy": "O 100%"}, {"frequency_cm-1": 525, "symmetry": "B3u (∥ a)", "relative_intensity": 59, "raman_active": false, "kinetic_energy": "O 97%", "motion": "stretches V–O"}, {"frequency_cm-1": 560, "symmetry": "B1u (∥ c)", "relative_intensity": 1, "raman_active": false, "kinetic_energy": "O 92%"}, {"frequency_cm-1": 594, "symmetry": "Ag", "relative_intensity": null, "raman_active": true, "kinetic_energy": "O 100%", "motion": "stretches V–O"}, {"frequency_cm-1": 607, "symmetry": "B2u (∥ b)", "relative_intensity": 36, "raman_active": false, "kinetic_energy": "O 85%", "motion": "stretches V–O"}, {"frequency_cm-1": 789, "symmetry": "Ag", "relative_intensity": null, "raman_active": true, "kinetic_energy": "O 100%", "motion": "stretches V–O"}]}, "ground_state": {"method": "r²SCAN+U", "program": "dft", "energy_above_hull_meV_per_atom": 27, "magnetic_order": "ferromagnetic"}, "notes_on_the_results": {"notes": ["The Born charges, as means over directions and each element's atoms, are 4.95 for Sn, 5.72 for V and −2.67 for O. A line's dipole needn't follow from the mean Born charges, since their principal values run from 3.10 to 7.23 for V and from −4.62 to −1.36 for O."]}, "run_times": {"this_property": ["r²SCAN+U finite-difference Γ-point phonons with their ground state (6 atoms, 320 k-points, spin-polarised): 1.9 min on 16 vCPUs (AMD EPYC).", "r²SCAN+U single point with Berry-phase polarisation, 9 runs (6 atoms, 768 k-points, spin-polarised): 30 s to 2.4 min each on 4 vCPUs, summing to 10 min.", "r²SCAN+U single point with Berry-phase polarisation, 2 runs (6 atoms, 768 k-points, spin-polarised): 32 to 43 s each on 16 vCPUs.", "HSE06 single point (6 atoms, 128 k-points, spin-polarised): 63 s on 16 vCPUs (AMD EPYC).", "HSE06 DFPT permittivity and Born charges with their ground state (6 atoms, 128 k-points, 128-point k-mesh for the field's response in a reduced basis, 504-point k-mesh for the sum of the electric susceptibility, 4×4×4 k-mesh for the exact exchange in that response, spin-polarised): 12 min on 32 vCPUs (AMD EPYC).", "Together these used 8.3 vCPU-hours."]}}